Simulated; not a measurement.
{"formula": "V2Rh3Ge", "space_group": "Cmmm", "property": "Bader charges", "method": {"name": "r²SCAN, with Bader's analysis of the density", "program": "our DFT code", "known_error": "In our tests on over 100 crystals, our DFT code's and VASP's mean charges of an element differed by 0.01 e in the median, and by about 0.3 e at most, in perchlorates, where our DFT code's match a calculation with all the electrons."}, "notes": ["Sites are numbered by element in the order of the structure's list, and are given only where an element's atoms differ by 0.05 e or more.", "A Bader charge is not an oxidation state: in a salt it's usually smaller, and in an alloy it also counts how the atoms share the space.", "Our own script averages the atoms' charges, and gives any maximum of the density on a bond between two like atoms of a non-metal or metalloid to those atoms.", "Electrons between the atoms, as in an electride, count as an atom's unless the density has a maximum there.", "The remaining notes are on the crystal's structure and ground state.", "r²SCAN can give a metal moments that are too large, or that the real one lacks, and can choose the wrong order."], "caution": "The crystal's structure or ground state is in some doubt; see the notes after the results.", "values": {"mean_charges_e": {"V": 1.11, "Rh": -0.83, "Ge": 0.25}, "charges_of_unlike_sites_e": {"V1": 1.11, "V2": 1.21, "V3": 1.07, "Rh1": -0.89, "Rh2": -0.8}, "mean_basin_volumes_Å3": {"V": 9.9, "Rh": 16.6, "Ge": 12.6}}, "structure": {"cell": {"a": 3.922, "b": 11.9, "c": 7.035}, "sites": [["V", "2a", 0, 0, 0], ["V", "2d", 0, 0, 0.5], ["V", "4i", 0, 0.3293, 0], ["Rh", "4l", 0, 0.5, 0.2452], ["Rh", "8n", 0, 0.1678, 0.2635], ["Ge", "4j", 0, 0.3443, 0.5]], "relaxed_in": "r²SCAN", "starting_structure": "a calculated one from the Alexandria database"}, "ground_state": {"method": "r²SCAN", "program": "our DFT code", "energy_above_hull_meV_per_atom": 62, "magnetic_order": "ferrimagnetic", "kind_of_order_is_decided_in_this_method": false}, "notes_on_the_results": {"notes": ["The remaining notes are on the crystal's structure and ground state.", "The magnetic order is undecided, since the lowest states are too close to rank with confidence."]}, "run_times": {"this_property": ["Our DFT code, r²SCAN single point with Bader charges (12 atoms, 640 k-points, spin-polarised): 78 s on 16 vCPUs (Intel Xeon)."]}}